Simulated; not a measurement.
{"formula": "Cu2CdSnSe4", "space_group": "I-42m", "property": "electron–phonon coupling and superconductivity", "method": {"name": "An attempt at harmonic phonons and their coupling to the electrons by linear response in r²SCAN, without spin–orbit coupling", "program": "dft", "known_error": "In our tests, several metals that have been made had an imaginary phonon in PBEsol, and of the 48 that didn't, three had one in r²SCAN."}, "notes": ["The remaining notes are on the crystal's structure and ground state.", "r²SCAN puts Cu's and Ag's filled d levels too high, so such a compound's gap is typically 0.6 to 1.1 eV too narrow, and can close."], "values": {"electron_phonon_coupling_lambda": null, "superconducting_temperature_K": null}, "structure": {"cell": {"a": 5.853, "c": 11.467}, "sites": [["Cu", "4d", 0, 0.5, 0.25], ["Cd", "2a", 0, 0, 0], ["Sn", "2b", 0, 0, 0.5], ["Se", "8i", 0.2441, 0.2441, 0.3595]], "relaxed_in": "r²SCAN", "starting_structure": "a measured one from the Crystallography Open Database"}, "ground_state": {"method": "r²SCAN", "program": "dft", "energy_above_hull_meV_per_atom": 7, "magnetic_order": "none"}, "notes_on_the_results": {"notes": ["No value is given. Its phonons are real at the calculated wavevectors but come out imaginary between them, as they do in a crystal that is nearly unstable, or on a mesh that is too coarse. One such is 1.4i meV, at q = (0.08, 0, 0) in the reciprocal axes of the cell that is given, which may be a real instability or the interpolation's fault. There were 2 runs, in which the phonons' mesh, the k-points and the Fermi surface's mesh stood for supercells of the following widths. At 11, 34 and 92 Å, some phonons came out imaginary between the calculated wavevectors. At 16, 33 and 98 Å, the run couldn't be completed."]}, "run_times": {"this_property": ["r²SCAN single point, 2 runs (8 atoms): 12 s (75 k-points) and 20 s (432 k-points) on 4 vCPUs (AMD EPYC).", "r²SCAN relaxation (8 atoms, 200 k-points, 2 steps): 15 s on 4 vCPUs (AMD EPYC).", "r²SCAN DFPT electron–phonon coupling with its ground state, Boltzmann resistivity and Eliashberg equations, stopped early after an imaginary phonon (8 atoms, 243 k-points, 9-point q-mesh): 53 min on 60 vCPUs (Intel Xeon).", "r²SCAN DFPT electron–phonon coupling with its ground state, Boltzmann resistivity and Eliashberg equations, stopped by an error (8 atoms, 128 k-points, 16-point q-mesh): 2.1 h on 60 vCPUs (Intel Xeon).", "Together these used 177 vCPU-hours."]}}